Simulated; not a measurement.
{"material": "amorphous SiO₂/largely crystalline HfO₂ with an oxide layer of 50% Mo and 50% Ta", "family": "dipole layers between amorphous silica and largely crystalline hafnia", "design": {"dopant": "Mo", "codopant": "Ta", "share": 50}, "added_cations_1e14_per_cm2": {"Mo": 3.63, "Ta": 3.63}, "method": "Learned potentials made this structure. NEP89 quenched the two films, and PET-MAD relaxed them, and then, with every mass set to 25 u, melted the middle of the stack at 5000 K, held it at 3200 K for 4.5 ps, cooled it to 1400 K in 9 ps and then to 100 K, and relaxed it. r²SCAN at 500 eV (PAW, Γ point, dipole correction) then relaxed it for up to 12 steps, towards 0.12 eV/Å. Atoms tagged 0 stayed where the potentials put them, and those tagged 2 moved as one body. The undoped stacks' and crystalline oxides' values were calculated beforehand in the DFT code, with the same PAW files. A threshold shift is the vacuum step of a blank, which is the same stack with a layer of HfO₂, less this stack's.", "check_against_measurements": "This method missed its check: for six elements, differences between mean shifts were 0.32 V off, where 0.25 was allowed and predicting no change gives 0.44. That supports a large change's direction, and not its size. The other quantities are unchecked. No measured shift was compared for Mo.", "limits": "There is no silicon channel, gate metal or fixed charge, and the layer was put at the interface by hand. The potentials have no explicit long-range electrostatics. PET-MAD's energies favour large dipoles more than r²SCAN's do, so it probably exaggerates differences between layers. The slab's free faces can set its gap. The melt's height is fixed by an assumed volume for each oxide, which the added thickness mostly repeats.", "note": "This is one small glass. Its step scatters from glass to glass by 0.6 to 1.2 V, depending on the layer, so only the mean of many is a prediction. A state's shares are as the DFT code divides it among the atoms, and another division would give other shares.", "zero_of_the_shifts": "The blank only adds HfO₂ to HfO₂, which should shift nothing, yet its vacuum step lies 0.26 ± 0.05 V from that of the stack with no layer, for an unknown cause. So the zero of these shifts is unsure by about that much, and those from the blank were mostly more negative than the measured ones.", "threshold_shift_of_all_cells_V": {"mean": -0.344, "standard_error": 0.074, "cells": 125, "mean_from_the_stack_with_no_layer": -0.078}, "r2SCAN": {"vacuum_step_hafnia_less_silica_eV": -1.864, "slab_gap_eV": 2.428, "highest_filled_state_shares": {"O": 0.94, "Si": 0.0, "Hf": 0.05, "Ta": 0.01, "Mo": 0.0}, "lowest_empty_state_shares": {"O": 0.37, "Si": 0.0, "Hf": 0.04, "Ta": 0.01, "Mo": 0.58}, "threshold_shift_V": 0.98, "largest_force_left_eV_per_angstrom": 0.108, "dopants": {"Mo": {"effective_coordination_number": 4.42, "oxygen_bond_angstrom": 1.821, "share_of_its_oxygens_on_Si": 0.05, "share_of_its_oxygens_on_Hf": 0.63}, "Ta": {"effective_coordination_number": 4.97, "oxygen_bond_angstrom": 1.93, "share_of_its_oxygens_on_Si": 0.29, "share_of_its_oxygens_on_Hf": 0.43}}, "Si_O_Si_bridges": 44, "oxygens_on_one_Si": 8, "O_O_bonds": 0}, "structure_from_the_learned_potentials": {"cell_angstrom": [10.5, 10.5, 30.0], "elements": "O Si O O O O Si O O O Si O O Si O O Si Si Si O O Si O O O Si Si O Si O O O Si O O Si Si O O Si O Si O Si O O O O Si Si O O Si O O Si O O Si O O O O O O O Si O O O Si O O O Hf O O O O O Hf O O Hf O O Hf O O O Hf O O O Hf O O O Hf O Hf O O O O O O O O O O O Hf O O Hf Hf Hf O O Hf O O Hf Hf Hf Hf Hf Hf Hf O O O Hf Hf Hf O O O O O O Hf O O O O Ta O Mo Ta O Ta O O O O Mo O O Mo O O O O Mo O O O Ta O O O O", "tags": "010010001011001101110100101100110100100110001000000100100001011101101111112212221112112212212112212111222112122222112122222121222111111121111212111111111111111111111111111111", "positions_angstrom": [[7.891, 5.193, 6.265], [9.229, 1.699, 10.305], [6.822, 0.282, 7.995], [1.609, 0.13, 7.945], [1.673, 1.332, 10.32], [0.536, 1.276, 5.824], [8.693, 3.921, 6.929], [8.406, 7.182, 7.966], [3.162, 9.849, 11.637], [0.491, 7.145, 7.858], [9.025, 4.623, 10.034], [7.731, 1.879, 9.795], [2.058, 3.404, 5.315], [9.74, 7.282, 8.905], [9.876, 6.013, 9.958], [7.226, 9.092, 9.788], [4.563, 2.6, 8.203], [1.531, 8.248, 13.221], [2.006, 5.669, 11.455], [7.578, 5.009, 10.553], [5.439, 8.671, 7.698], [8.54, 9.271, 10.734], [3.94, 5.146, 5.176], [1.858, 6.798, 5.585], [2.323, 5.886, 9.85], [4.308, 0.776, 5.875], [6.045, 5.249, 10.926], [1.03, 9.731, 12.75], [6.03, 9.64, 8.848], [7.02, 7.79, 5.792], [5.45, 8.802, 11.944], [3.567, 2.008, 12.17], [7.302, 1.797, 8.261], [9.738, 8.595, 9.849], [4.41, 7.724, 5.43], [0.564, 7.515, 6.262], [6.611, 7.866, 12.552], [9.622, 7.086, 5.634], [4.414, 2.258, 5.126], [4.019, 3.266, 11.254], [9.105, 0.284, 11.143], [1.221, 1.483, 8.747], [6.127, 2.892, 8.301], [3.434, 6.524, 5.912], [6.037, 2.686, 13.973], [3.928, 3.719, 7.249], [5.436, 10.142, 5.517], [4.317, 1.161, 7.466], [8.194, 6.815, 6.386], [3.628, 3.622, 5.66], [8.135, 2.38, 6.977], [2.068, 7.16, 12.131], [0.884, 2.815, 6.244], [3.536, 6.479, 7.522], [10.103, 1.454, 8.966], [1.424, 10.497, 6.323], [8.848, 4.271, 8.49], [2.868, 0.084, 5.587], [5.616, 8.594, 6.081], [0.683, 4.997, 12.125], [0.703, 9.109, 6.005], [6.167, 6.369, 12.094], [3.138, 4.537, 11.782], [4.91, 10.242, 9.812], [10.112, 3.799, 6.156], [3.879, 2.795, 9.675], [3.695, 6.479, 9.167], [1.507, 2.741, 7.76], [5.056, 5.689, 9.682], [8.088, 8.409, 12.039], [4.321, 9.136, 10.854], [3.865, 7.935, 9.872], [1.377, 0.504, 19.418], [6.727, 10.239, 17.189], [10.118, 0.654, 23.344], [8.371, 10.038, 23.058], [10.472, 3.008, 15.806], [6.619, 9.716, 24.869], [8.369, 7.314, 22.865], [8.366, 2.065, 22.858], [7.757, 5.913, 17.2], [6.649, 3.436, 21.109], [7.926, 1.707, 18.946], [4.868, 8.569, 24.446], [10.08, 6.198, 21.151], [10.022, 0.991, 21.254], [1.367, 8.57, 24.45], [1.367, 4.792, 23.06], [4.835, 1.094, 19.219], [4.867, 10.039, 23.055], [8.367, 3.316, 24.444], [6.663, 0.847, 21.162], [8.368, 4.79, 23.058], [8.504, 9.359, 15.392], [8.473, 7.547, 20.725], [3.119, 2.023, 24.814], [3.122, 7.274, 24.822], [3.161, 10.22, 17.35], [6.618, 5.903, 23.349], [3.118, 0.942, 21.189], [1.214, 2.029, 20.742], [2.838, 4.268, 17.519], [4.866, 4.791, 23.059], [6.614, 7.275, 24.817], [6.617, 2.024, 24.812], [3.215, 6.055, 21.217], [2.74, 0.686, 14.561], [4.864, 7.316, 22.862], [9.997, 3.458, 20.601], [4.866, 2.065, 22.858], [10.114, 2.022, 24.817], [1.367, 10.04, 23.057], [3.117, 0.654, 23.343], [1.364, 7.318, 22.868], [2.792, 3.414, 20.547], [8.217, 2.34, 20.854], [8.369, 8.568, 24.448], [0.236, 3.747, 13.569], [3.116, 9.716, 24.87], [1.364, 2.067, 22.86], [4.866, 3.316, 24.444], [10.119, 9.715, 24.873], [10.115, 7.273, 24.826], [1.52, 7.382, 20.724], [10.117, 5.906, 23.352], [10.108, 4.976, 19.321], [1.366, 3.318, 24.446], [6.62, 0.652, 23.342], [3.116, 5.906, 23.351], [6.672, 0.004, 19.148], [8.266, 9.26, 19.627], [1.457, 5.787, 19.425], [10.366, 8.687, 20.709], [4.805, 7.457, 20.703], [9.272, 2.29, 17.464], [4.902, 2.442, 20.718], [6.617, 4.464, 24.872], [6.66, 6.747, 21.116], [0.535, 3.201, 18.254], [8.653, 4.177, 17.94], [4.302, 6.512, 19.014], [10.117, 4.463, 24.874], [3.312, 10.155, 19.503], [3.116, 4.464, 24.874], [6.78, 4.713, 15.84], [9.997, 8.367, 17.74], [3.104, 8.663, 20.958], [2.048, 0.822, 12.122], [6.486, 7.456, 17.013], [1.256, 4.217, 16.616], [9.974, 8.306, 15.663], [8.707, 3.843, 13.703], [3.377, 4.904, 19.347], [2.739, 8.395, 14.322], [0.229, 7.649, 14.048], [1.629, 8.654, 18.973], [8.592, 6.401, 19.053], [7.332, 3.349, 14.799], [4.771, 9.425, 15.475], [9.586, 3.247, 10.837], [2.91, 9.819, 15.595], [1.049, 9.403, 15.929], [0.778, 2.026, 12.939], [9.893, 0.406, 17.946], [0.434, 5.615, 17.155], [10.467, 9.551, 18.988], [6.637, 7.969, 14.15], [5.24, 9.098, 19.632], [4.926, 3.922, 19.312], [6.536, 8.903, 15.863], [5.531, 3.808, 11.465], [1.669, 4.54, 14.886], [7.94, 2.092, 15.916], [9.012, 6.667, 15.965]]}, "structure_after_r2SCAN": {"cell_angstrom": [10.5, 10.5, 30.0], "elements": "O Si O O O O Si O O O Si O O Si O O Si Si Si O O Si O O O Si Si O Si O O O Si O O Si Si O O Si O Si O Si O O O O Si Si O O Si O O Si O O Si O O O O O O O Si O O O Si O O O Hf O O O O O Hf O O Hf O O Hf O O O Hf O O O Hf O O O Hf O Hf O O O O O O O O O O O Hf O O Hf Hf Hf O O Hf O O Hf Hf Hf Hf Hf Hf Hf O O O Hf Hf Hf O O O O O O Hf O O O O Ta O Mo Ta O Ta O O O O Mo O O Mo O O O O Mo O O O Ta O O O O", "tags": "010010001011001101110100101100110100100110001000000100100001011101101111112212221112112212212112212111222112122222112122222121222111111121111212111111111111111111111111111111", "positions_angstrom": [[7.891, 5.193, 6.265], [9.215, 1.679, 10.311], [6.822, 0.282, 7.995], [1.609, 0.13, 7.945], [1.69, 1.314, 10.3], [0.536, 1.276, 5.824], [8.693, 3.921, 6.929], [8.406, 7.182, 7.966], [3.144, 9.806, 11.628], [0.491, 7.145, 7.858], [9.016, 4.624, 10.028], [7.725, 1.883, 9.796], [2.058, 3.404, 5.315], [9.74, 7.282, 8.905], [9.847, 6.024, 9.961], [7.221, 9.076, 9.778], [4.563, 2.6, 8.203], [1.469, 8.182, 13.139], [1.988, 5.624, 11.383], [7.559, 4.979, 10.528], [5.439, 8.671, 7.698], [8.534, 9.25, 10.722], [3.94, 5.146, 5.176], [1.858, 6.798, 5.585], [2.315, 5.842, 9.789], [4.308, 0.776, 5.875], [6.021, 5.201, 10.874], [0.963, 9.652, 12.645], [6.03, 9.64, 8.848], [7.02, 7.79, 5.792], [5.445, 8.786, 11.924], [3.515, 1.992, 12.147], [7.302, 1.797, 8.261], [9.741, 8.604, 9.836], [4.41, 7.724, 5.43], [0.564, 7.515, 6.262], [6.592, 7.811, 12.484], [9.622, 7.086, 5.634], [4.414, 2.258, 5.126], [3.992, 3.238, 11.235], [9.068, 0.265, 11.143], [1.221, 1.483, 8.747], [6.127, 2.892, 8.301], [3.434, 6.524, 5.912], [5.852, 2.595, 13.851], [3.928, 3.719, 7.249], [5.436, 10.142, 5.517], [4.317, 1.161, 7.466], [8.194, 6.815, 6.386], [3.628, 3.622, 5.66], [8.135, 2.38, 6.977], [2.025, 7.105, 12.062], [0.884, 2.815, 6.244], [3.536, 6.479, 7.522], [10.101, 1.462, 8.979], [1.424, 10.497, 6.323], [8.848, 4.271, 8.49], [2.868, 0.084, 5.587], [5.616, 8.594, 6.081], [0.645, 4.941, 11.966], [0.703, 9.109, 6.005], [6.121, 6.328, 12.033], [3.134, 4.527, 11.747], [4.898, 10.225, 9.807], [10.112, 3.799, 6.156], [3.861, 2.777, 9.662], [3.693, 6.45, 9.146], [1.507, 2.741, 7.76], [5.046, 5.636, 9.628], [8.077, 8.349, 11.999], [4.309, 9.11, 10.837], [3.872, 7.892, 9.873], [1.378, 0.685, 19.103], [6.69, 10.374, 16.909], [10.115, 0.884, 22.991], [8.367, 10.267, 22.704], [10.373, 3.127, 15.476], [6.615, 9.945, 24.516], [8.366, 7.544, 22.512], [8.363, 2.294, 22.504], [7.539, 5.955, 16.998], [6.641, 3.683, 20.744], [7.913, 1.888, 18.634], [4.864, 8.798, 24.093], [10.093, 6.396, 20.784], [10.02, 1.199, 20.886], [1.364, 8.8, 24.096], [1.363, 5.021, 22.706], [4.829, 1.301, 18.89], [4.864, 10.268, 22.701], [8.364, 3.545, 24.09], [6.648, 1.095, 20.834], [8.365, 5.019, 22.704], [8.46, 9.404, 15.184], [8.459, 7.72, 20.374], [3.116, 2.253, 24.46], [3.119, 7.504, 24.469], [3.137, 10.355, 17.096], [6.614, 6.133, 22.995], [3.118, 1.174, 20.848], [1.2, 2.244, 20.384], [2.839, 4.456, 17.148], [4.862, 5.02, 22.705], [6.611, 7.505, 24.464], [6.613, 2.253, 24.458], [3.198, 6.252, 20.862], [2.632, 0.674, 14.314], [4.86, 7.545, 22.509], [10.01, 3.667, 20.232], [4.862, 2.294, 22.504], [10.111, 2.252, 24.463], [1.364, 10.269, 22.703], [3.114, 0.884, 22.989], [1.361, 7.547, 22.514], [2.79, 3.626, 20.165], [8.205, 2.591, 20.506], [8.366, 8.797, 24.095], [0.028, 3.667, 13.32], [3.113, 9.946, 24.516], [1.361, 2.296, 22.506], [4.863, 3.545, 24.09], [10.116, 9.944, 24.52], [10.112, 7.502, 24.472], [1.511, 7.562, 20.372], [10.114, 6.135, 22.998], [10.106, 5.175, 18.931], [1.362, 3.547, 24.092], [6.616, 0.882, 22.988], [3.113, 6.135, 22.997], [6.668, 0.209, 18.841], [8.226, 9.462, 19.372], [1.45, 5.984, 19.04], [10.355, 8.886, 20.431], [4.794, 7.647, 20.356], [9.259, 2.423, 17.137], [4.895, 2.669, 20.36], [6.613, 4.693, 24.518], [6.644, 6.928, 20.791], [0.54, 3.352, 17.891], [8.626, 4.297, 17.649], [4.259, 6.732, 18.659], [10.114, 4.692, 24.52], [3.324, 10.348, 19.208], [3.112, 4.693, 24.52], [6.59, 4.734, 15.646], [9.93, 8.484, 17.562], [3.094, 8.851, 20.64], [2.021, 0.773, 12.106], [6.347, 7.572, 16.912], [1.248, 4.328, 16.25], [9.871, 8.316, 15.528], [8.482, 3.838, 13.47], [3.36, 5.101, 18.946], [2.698, 8.333, 14.229], [0.183, 7.571, 13.972], [1.615, 8.827, 18.662], [8.523, 6.521, 18.75], [7.138, 3.363, 14.602], [4.703, 9.441, 15.282], [9.558, 3.236, 10.861], [2.821, 9.83, 15.394], [1.007, 9.408, 15.753], [0.633, 1.936, 12.801], [9.879, 0.56, 17.635], [0.424, 5.759, 16.73], [10.471, 9.747, 18.724], [6.608, 7.871, 14.083], [5.236, 9.308, 19.351], [4.936, 4.146, 18.937], [6.461, 8.948, 15.687], [5.51, 3.771, 11.437], [1.61, 4.507, 14.515], [7.86, 2.145, 15.684], [8.813, 6.732, 15.816]]}, "run_times": ["melt and quench of 2 cells with the learned potential PET-MAD, 64 runs (174 atoms): 3,138 to 5,772 s each on 4 vCPUs (AMD EPYC, Intel Xeon).", "r²SCAN relaxation, 128 runs (174 atoms): 139 to 947 s each on 16 vCPUs (AMD EPYC, Intel Xeon).", "HSE06 single point, 4 runs (174 atoms): 534 to 1,585 s each on 16 vCPUs (AMD EPYC, Intel Xeon)."]}